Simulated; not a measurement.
{"formula": "Tm3Pd4Ge4", "space_group": "Immm", "property": "electric field gradients and quadrupole couplings", "method": {"name": "r²SCAN", "program": "our DFT code", "known_error": "In our tests on 74 crystals, 83 quadrupole couplings of various elements lay typically 10% from the measured ones, and within 25% four times in five, though small ones can be far off."}, "notes": ["The gradients are for atoms at rest. Vzz is the tensor's principal value of largest size. A coupling is the size of eQVzz/h, for the isotope's tabulated quadrupole moment Q (Stone, IAEA, INDC(NDS)-0833, 2021). A site's number counts its element's sites in the structure's order.", "The gradient at Pd is what is left of large parts that cancel. In our repeats of gradients over 0.3 × 10²¹ V/m² that passed our other checks, our DFT code's and VASP's sizes differed by over a quarter at 3 of 36 sites of Pd and 12 of 55 of Pt.", "In our tests on five metals of lanthanides with 4f in the core, each relaxed in both codes, our DFT code's and VASP's gradients at atoms other than the lanthanide and Pt differed by up to a quarter, and small ones and their asymmetries by more.", "Any hyperfine field from the 4f moments of Tm is left out.", "The remaining notes are on the crystal's structure and ground state.", "Tm is calculated as trivalent, with its 4f electrons held in the core, so their moment and levels are left out. Its PAW file is pslibrary's, regenerated with an added f projector that was set by agreement with VASP."], "caution": "Some of these results are doubtful; see the notes after them.", "values": {"sites": {"Tm1": {"Vzz_1e21_V_per_m2": null}, "Tm2": {"Vzz_1e21_V_per_m2": null}, "Pd": {"Vzz_1e21_V_per_m2": -4.53, "asymmetry": 0.16, "isotope": "105Pd", "quadrupole_coupling_size_MHz": 72.3, "highest_NQR_line_MHz": 21.6}, "Ge1": {"Vzz_1e21_V_per_m2": 10.6, "asymmetry": 0.31, "Vzz_axis": "along b (towards a neighbouring Ge)", "isotope": "73Ge", "quadrupole_coupling_size_MHz": 50.4, "highest_NQR_line_MHz": 8.33}, "Ge2": {"Vzz_1e21_V_per_m2": -4.07, "asymmetry": 0.87, "Vzz_axis": "along a", "isotope": "73Ge", "quadrupole_coupling_size_MHz": 19.3, "highest_NQR_line_MHz": 3.01}}}, "structure": {"cell": {"a": 4.115, "b": 7.029, "c": 13.781}, "sites": [["Tm", "2a", 0, 0, 0], ["Tm", "4j", 0.5, 0, 0.3739], ["Pd", "8l", 0, 0.2986, 0.3246], ["Ge", "4h", 0, 0.1875, 0.5], ["Ge", "4i", 0, 0, 0.2182]], "relaxed_in": "r²SCAN", "starting_structure": "a measured one from the Crystallography Open Database"}, "ground_state": {"method": "r²SCAN", "program": "our DFT code", "energy_above_hull_meV_per_atom": 0, "magnetic_order_without_4f_moments": "none"}, "notes_on_the_results": {"notes": ["In 10²¹ V/m², Vzz comes out as +3.14 (asymmetry 0.24) at Tm1 and +3.72 (asymmetry 0.24) at Tm2. That isn't given as a value, since the 4f electrons are frozen as a round shell, which leaves out their own gradient.", "By Löwdin's projections, Ge1's p orbital along the axis of Vzz holds 0.89 electrons, and the two across it 1.13 each on average; Ge2's p orbital along the axis of Vzz holds 1.07 electrons, and the two across it 1.00 each on average. These counts move charge from anions to cations, so they compare only between sites with like neighbours, and to about 0.03 electron. In our tests such counts followed large changes of a gradient, but not always those of about 10%.", "At Pd, a coarser mesh of k-points may change the gradient by up to a quarter, or by 0.04 × 10²¹ V/m² where it is small.", "Where the asymmetry is near 1, Vzz's sign and axis say little."]}, "run_times": {"this_property": ["Our DFT code, r²SCAN single point with electric field gradients (11 atoms, 1,024 k-points): 20 s on 16 vCPUs (AMD EPYC).", "Our DFT code, r²SCAN single point with electric field gradients (11 atoms, 432 k-points): 27 s on 4 vCPUs (AMD EPYC).", "Our DFT code, r²SCAN single point (11 atoms, 432 k-points): 46 s on 4 vCPUs (AMD EPYC).", "Together these used 10 vCPU-minutes."]}}